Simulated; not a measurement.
{"formula": "Sc2RuSi2", "space_group": "C2/m", "property": "optical response and colour of a metal", "method": {"name": "r²SCAN", "program": "dft", "known_error": "In our tests on 21 metals, its reflectance near 633 nm missed the measured one by 4 percentage points in the median, but by 19 to 28 in copper, TiN and AuAl₂, and in an earlier test by 38 in VN."}, "notes": ["The spectrum is that of independent particles, without local fields or spin–orbit coupling. The free electrons' damping isn't calculated, but taken as 0.1 eV. The transitions between bands are smeared by 0.1 eV, and their lifetimes, which would smooth peaks and dips, are left out.", "A reflectance is a flat surface's at normal incidence, and the colour is that of its mirror reflection in daylight. They and ε are means over polarisations. The film is free-standing and has that mean ε, and the sunlight is AM1.5G. The sphere is far smaller than the wavelength, and a value for a range is a mean over photon energy.", "The lowest plasmon is taken as the first energy at which ε₁ rises through zero with an ε₂ under 2, or under 5 if that zero is sharp. The strongest peak of energy loss can lie far higher. Over 8 eV ε₁ often grazes zero, so the plasmon can be many eV wide, and another zero could have counted. Its energy hasn't been tested against measurement."], "values": {"unscreened_plasma_energy_of_free_electrons_eV": 2.03, "least_unscreened_plasma_energy_over_polarisations_eV": 1.62, "polarisation_of_plasmon_and_onset": "in the direction in which the crystal conducts best", "lowest_plasmon_eV": 17.95, "interband_onset_eV": null, "reflectance_percent": {"450 nm": 46, "550 nm": 45, "633 nm": 48, "650 nm": 48}, "permittivity_at_633_nm": {"ε1": 4.2, "ε2": 17}, "interband_ε2": {"0.5 eV": 34, "0.75 eV": 40, "1 eV": 31, "1.25 eV": 25, "1.5 eV": 20, "2 eV": 17, "3 eV": 15, "5 eV": 9.1}, "colour_CIELAB": {"L*": 73, "a*": 2, "b*": 0, "C*": 2}, "sunlight_absorbed_by_an_opaque_piece_percent": 49, "daylight_through_a_10_nm_film_percent": 28, "width_of_hyperbolic_range_eV": 0.0, "absorption_of_a_small_sphere_in_water_um2_per_um3": {"400 to 700 nm": 14, "700 to 1350 nm": 5.4}, "mean_interband_ε2_from_800_to_2500_nm": 31}, "structure": {"cell": {"a": 10.064, "b": 4.072, "c": 9.494, "beta": 118.14}, "sites": [["Sc", "4i", 0.0038, 0, 0.1759], ["Sc", "4i", 0.1824, 0, 0.608], ["Ru", "4i", 0.27, 0, 0.1289], ["Si", "4i", 0.36, 0, 0.9358], ["Si", "4i", 0.4888, 0, 0.622]], "relaxed_in": "r²SCAN", "starting_structure": "a calculated one from the Materials Project"}, "ground_state": {"method": "r²SCAN", "program": "dft", "energy_above_hull_meV_per_atom": 2, "magnetic_order": "none"}, "notes_on_the_results": {"notes": ["The free electrons' plasma energy is 2.03 eV (2.3 along b, 2.1 at 40° from a and 1.6 at 12° from c). The plasmon is given for light polarised in the direction in which the crystal conducts best. That polarisation's ε₁ first rises through zero at 0.33 eV, but with an ε₂ of 48 that is too damped to count as a plasmon. The lowest zero that is sharp, or has little loss, is the plasmon at 17.95 eV.", "Up to 8 eV, the mean ε₂ of the transitions between bands has a local peak of 41 at 0.7 eV. For light polarised in the direction in which the crystal conducts best, the ε₂ of the transitions between bands is already over 1 at 0.3 eV, the lowest energy that is looked at, so no onset is given. A clear window, in which it stays under 1 just above the plasmon, is looked for only where the plasmon lies under 5 eV.", "At 633 nm, depending on the polarisation, the reflectance runs from 44 to 50%, a contrast of 6 points.", "The absorption of a small sphere of it in water has no strong, clear peak between 0.5 and 5 eV, but rises to 48 μm² per μm³ by 5 eV. The sphere's plasmon needs ε₁ near −3.5 and a small ε₂.", "From 4.58 eV to 6.55 eV, ε₁ is negative for one polarisation and positive for another, and that is the widest of several such stretches. But to count as hyperbolic it has to be larger in size than ε₂ in both, and no such range is 0.05 eV wide. Within that stretch it comes nearest at 6.24 eV, where ε is −0.90 + 7.8i at 24° from a and 0.83 + 7.4i at 52° from c."]}, "run_times": {"this_property": ["r²SCAN single point with independent-particle optics (10 atoms, 432 k-points, 81 empty bands): 8.3 min on 16 vCPUs (AMD EPYC)."]}}